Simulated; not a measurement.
{"formula": "K2GaAs2", "space_group": "P2_1/c", "property": "relaxed structure and formation energy", "method": {"name": "r²SCAN+rVV10", "program": "dft"}, "notes": ["A learned potential took the relaxation's first steps, and DFT finished it. No distortion of lower symmetry was looked for, except any that an order of spins or orbitals brings, so the crystal may be unstable against one.", "The hull is built from a list of measured and predicted phases of these elements, in the same method. Most of those were relaxed by a learned potential and then loosely by DFT, which in a few left the potential's cell as it was.", "A label such as K1 counts that element's sites, in the structure's order.", "The formation energy is relative to bcc K, α-Ga and grey As.", "Our list of phases has no other structure of this formula, so none was compared.", "The gap in r²SCAN+rVV10 is typically 20 to 30% too narrow, by our tests."], "values": {"formation_energy_eV_per_atom": -0.613, "energy_above_hull_meV_per_atom": 0, "cohesive_energy_eV_per_atom": 2.81, "band_gap_eV": 1.45, "gap_is_direct": false, "least_direct_gap_eV": 1.52, "density_g_per_cm3": 3.21, "volume_Å3_per_atom": 30.82, "magnetic_order": "none", "dimensions_of_bonding": 3, "is_polar": false, "nearest_neighbours_Å": {"Ga–As": 2.37, "K–As": 3.22}, "neighbours": {"K1": "6 As at 3.25 to 3.76 Å, 4 Ga at 3.40 to 3.63 Å and 1 K at 3.74 Å", "K2": "6 As at 3.41 to 3.68 Å and 3 Ga (1 at 3.52, 1 at 3.60 and 1 at 3.69 Å) [KAs₆ octahedron, angles 69 to 105°; 1 more As at 4.25 Å]", "K3": "5 As at 3.30 to 3.43 Å", "K4": "5 As (4 at 3.22 to 3.39 and 1 at 3.88 Å), 2 K at 3.61 and 3.73 Å and 2 Ga at 3.67 and 3.82 Å [1 more As at 4.21 Å]", "Ga1 and Ga2": "3 As at 2.37 to 2.40 Å [GaAs₃ trigonal plane]", "As1": "2 Ga at 2.37 and 2.40 Å (96° apart) and 5 K at 3.22 to 3.66 Å", "As2": "2 Ga at 2.40 Å (119° apart) and 6 K at 3.30 to 3.76 Å", "As3": "1 Ga at 2.37 Å, 1 As at 2.46 Å (Ga–As–As 102°) and 5 K at 3.36 to 3.68 Å", "As4": "1 Ga at 2.37 Å, 1 As at 2.46 Å (Ga–As–As 104°) and 6 K at 3.38 to 3.88 Å"}, "shortest_distances_of_other_pairs_Å": {"Ga–Ga": 3.53}, "lowest_mixture_of_other_formulas": [{"formula": "K3Ga2As3", "space_group": "Cmce", "share_of_atoms": 0.8, "formation_energy_eV_per_atom": -0.608, "structure_is_by_analogy": true}, {"formula": "KAs", "space_group": "P2_12_12_1", "share_of_atoms": 0.2, "formation_energy_eV_per_atom": -0.592, "structure_is_from": "the Materials Project"}], "energy_above_that_mixture_meV_per_atom": -8}, "measured": ["Measured at an unlisted temperature: a = 8.884 Å, b = 14.393 Å, c = 11.153 Å and β = 118.18° (Cordier and Ochmann, Zeitschrift für Kristallographie 195, 111, 1991; COD 8104469). The relaxed volume is 1.9% smaller. In the measured cell, the relaxed fractional coordinates put every atom within 0.09 Å of its measured place.", "Measured: volume 31.43 Å³/atom (diffraction)."], "structure": {"cell": {"a": 8.828, "b": 14.351, "c": 11.021, "beta": 118}, "sites": [["K", "4e", -0.0032, 0.1273, 0.0343], ["K", "4e", 0.2066, 0.1137, 0.5249], ["K", "4e", 0.4161, 0.6331, 0.0893], ["K", "4e", 0.4763, 0.1204, 0.9461], ["Ga", "4e", 0.0013, 0.0581, 0.7409], ["Ga", "4e", 0.1524, 0.716, 0.2514], ["As", "4e", 0.1046, 0.2153, 0.7729], ["As", "4e", 0.2117, 0.5523, 0.2528], ["As", "4e", 0.272, 0.5279, 0.7753], ["As", "4e", 0.3815, 0.6855, 0.7772]], "relaxed_in": "r²SCAN+rVV10", "before_relaxation": {"source": "a measured one from the Crystallography Open Database", "space_group": "P2_1/c", "cell": {"a": 8.884, "b": 14.393, "c": 11.153, "beta": 118.18}, "sites": [["K", "4e", 0.0029, 0.1279, 0.0354], ["K", "4e", 0.2101, 0.1128, 0.5258], ["K", "4e", 0.421, 0.633, 0.0939], ["K", "4e", 0.4824, 0.1192, 0.9421], ["Ga", "4e", 0.003, 0.0589, 0.7412], ["Ga", "4e", 0.1491, 0.716, 0.2521], ["As", "4e", 0.1087, 0.2157, 0.7747], ["As", "4e", 0.211, 0.5526, 0.2534], ["As", "4e", 0.269, 0.5295, 0.7762], ["As", "4e", 0.3783, 0.6866, 0.7801]]}}, "notes_on_the_results": {"notes": ["Its formula gives only the ratio of its atoms. Judged by their distances, some form As2 groups.", "Through its 3 As, each Ga shares corners with 2 Ga (Ga–As–Ga 96 to 119°). That count leaves out K.", "The relaxed crystal is itself among the listed phases, one from the Materials Project, and the Materials Project or the COD lists a sample in its space group.", "No moments survive from a start with parallel spins.", "The band gap is indirect, from the zone-boundary point k = (0.5, 0, 0) to a point near k = (0.06, 0, 0.06). The least direct gap lies at a point near k = (0.24, 0, 0.07). Here k is in the reciprocal axes of the conventional cell."], "on_the_method": {"known_error": "On compounds with a large volume per atom in our tests, it missed measured formation enthalpies by 0.06 eV per atom and volumes by 1.7% on average. Its competing phases and elements may have used any of our builds. Put on one zero, their energies agreed within 0.13 meV per atom in nine of ten, but about one magnetic run in fifty ended in another state."}}, "run_times": {"relaxation_and_ground_state": ["The learned potential PET-MAD, first guess at the structure, which DFT may not use (40 atoms): 10 s on 4 vCPUs (AMD EPYC).", "r²SCAN+rVV10 single point, 2 runs (40 atoms): 24 s (8 k-points, spin-polarised) and 28 s (40 k-points) on 16 vCPUs (AMD EPYC).", "r²SCAN+rVV10 relaxation (40 atoms, 8 k-points, 7 steps): 32 s on 16 vCPUs (AMD EPYC).", "r²SCAN+rVV10 single point with band energies, 3 runs (40 atoms, 8 k-points): from 26 s (bands at 21 k-points) to 35 s (bands at 20 k-points) on 16 vCPUs (AMD EPYC), summing to 96 s.", "Together these used 49 vCPU-minutes."]}}